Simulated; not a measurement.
{"formula": "SnTa2O6", "space_group": "C2/c", "property": "Seebeck coefficient against doping and temperature", "of": {"carriers": "electrons"}, "method": {"name": "Boltzmann equation at a constant relaxation time, on r²SCAN's bands with spin–orbit coupling", "program": "The DFT code and BoltzTraP2 26.3.1", "known_error": "In our only tests with gaps over 1 eV in r²SCAN, on three oxides and TiCoSb, whose gaps reach 2.2 eV, it fell short of all 14 measured coefficients, typically by a third. Our checks add no k-points between the lines that a note describes, so a value can occasionally be off by several times what they show, above all where many bands cross near an edge, as in a supercell."}, "notes": ["Each mass is that of one parabolic band with as many electrons and the same conductivity or Seebeck coefficient.", "The values without an axis are for grains of all orientations side by side. In so low a symmetry the axes are the conductivity's principal ones, which are found anew at each doping and temperature.", "While one sign of carrier conducts, the coefficient depends on how the relaxation time changes with energy, and not on its length. The second set of values has scattering in proportion to the density of states, which in doped crystals missed measurements by more, nearly always falling short, and sometimes had the wrong sign.", "Doping only moves the Fermi level in the static crystal's bands, which is crude at 10²¹ per cm³. Phonon drag and polarons are left out, and whether the crystal can be so doped or so heated isn't calculated.", "The remaining notes are on the crystal's structure and ground state.", "The gap in r²SCAN is typically 20 to 30% too narrow, by our tests."], "caution": "Some of these results are doubtful; see the notes after them.", "values": {"net_doping_per_cm3": [1e+18, 1e+19, 1e+20, 1e+21], "seebeck_coefficient_microvolt_per_K": {"300 K": [-719, -520, -322, -124], "600 K": [-765, -566, -368, -167], "900 K": [-791, -593, -394, -194]}, "seebeck_coefficient_with_scattering_by_density_of_states_microvolt_per_K": {"300 K": [-706, -507, -310, -114], "600 K": [-759, -560, -362, -164], "900 K": [-791, -592, -394, -196]}, "seebeck_coefficient_by_axis_microvolt_per_K": {"best conducting": {"300 K": [-723, -524, -325, -125], "600 K": [-767, -568, -369, -168], "900 K": [-792, -594, -396, -195]}, "second": {"300 K": [-717, -519, -321, -128], "600 K": [-769, -571, -372, -172], "900 K": [-796, -597, -399, -199]}, "third": {"300 K": [-708, -510, -311, -112], "600 K": [-745, -547, -348, -143], "900 K": [-773, -574, -376, -175]}}, "conductivity_over_relaxation_time_1e18_per_ohm_m_s": {"300 K": [0.011, 0.11, 1.1, 10], "600 K": [0.0089, 0.089, 0.88, 8.1], "900 K": [0.0072, 0.072, 0.72, 6.6]}, "conductivity_over_relaxation_time_by_axis_1e18_per_ohm_m_s": {"best conducting": {"300 K": [0.017, 0.17, 1.7, 16], "600 K": [0.014, 0.14, 1.4, 13], "900 K": [0.011, 0.11, 1.1, 10]}, "second": {"300 K": [0.012, 0.12, 1.2, 11], "600 K": [0.0094, 0.094, 0.94, 8.7], "900 K": [0.0079, 0.079, 0.78, 7.3]}, "third": {"300 K": [0.0049, 0.049, 0.48, 4.2], "600 K": [0.0035, 0.035, 0.34, 3.0], "900 K": [0.0026, 0.026, 0.25, 2.2]}}, "fermi_level_above_the_conduction_band_bottom_eV": {"300 K": [-0.16, -0.1, -0.04, 0.04], "600 K": [-0.37, -0.25, -0.13, 0.01], "900 K": [-0.59, -0.41, -0.23, -0.04]}, "conductivity_mass_in_electron_masses": {"300 K": [2.5, 2.5, 2.5, 2.8], "600 K": [3.2, 3.2, 3.2, 3.5], "900 K": [3.9, 3.9, 3.9, 4.2]}, "seebeck_mass_in_electron_masses": {"300 K": [5.7, 5.7, 5.6, 4.7], "600 K": [4.1, 4.1, 4.0, 3.6], "900 K": [3.3, 3.3, 3.3, 3.0]}, "highest_power_factor_over_relaxation_time_1e10_W_per_m_K2_s": {"300 K": 18, "600 K": 23, "900 K": 25}, "doping_at_that_power_factor_per_cm3": {"300 K": 5e+20, "600 K": 8e+20, "900 K": 1e+21}, "seebeck_coefficient_at_that_power_factor_microvolt_per_K": {"300 K": -180, "600 K": -190, "900 K": -194}, "gap_of_these_bands_eV": 2.4}, "structure": {"cell": {"a": 17.264, "b": 4.87, "c": 5.556, "beta": 91.38}, "sites": [["Sn", "4e", 0, 0.2289, 0.25], ["Ta", "8f", 0.1699, 0.2434, 0.6635], ["O", "8f", 0.073, 0.08, 0.5945], ["O", "8f", 0.1442, 0.4594, 0.9279], ["O", "8f", 0.2188, 0.062, 0.3515]], "relaxed_in": "r²SCAN", "starting_structure": "a calculated one from the Materials Project"}, "ground_state": {"method": "r²SCAN", "program": "dft", "energy_above_hull_meV_per_atom": 0, "magnetic_order": "none"}, "notes_on_the_results": {"notes": ["The bands have a gap of 2.40 eV, against a gap of 2.45 eV without spin–orbit coupling.", "Within 0.3 eV of their bottom, the conduction bands have minima at a point near k = (0.87, 0.2, −0.07) (2 valleys), at the zone-boundary point k = (1, 0, 0) (one valley, 0.17 eV higher) and at a point near k = (0, 0.4, 0) (2 valleys, 0.29 eV higher). Here k is in the reciprocal axes of the conventional cell. Valleys with a barrier of under 15 meV between them count as one. Where two bands cross, the interpolation can make the crossing look like a valley.", "The sums count the calculated bands' states within 1.2 eV of the band edges, with BoltzTraP2's limit on the Fermi function's argument (fd._FD_XMAX) set to 60. For the second set, our script finds the mean squared velocity at each energy in bins of 0.005 meV, on up to eight randomly shifted k-meshes.", "BoltzTraP2 interpolated the bands from 1,017 k-points that symmetry leaves distinct, and misses further points near the edges by about 1 meV. The crystal's lattice planes lie up to 8.6 Å apart, so each k-point near a band edge was put on a line of 16 across the zone, at right angles to those planes. As a check, the sums were repeated with lines of half as many, and with a Fourier series that is smoother from one line to the next, each time with other random shifts. That changes the given tables of Seebeck coefficients and conductivities by 1% or less, with a coefficient's size taken as at least 86 μV/K and at most 500.", "The highest power factor is sought among the dopings of 10¹⁷ to 10²¹ per cm³ that give the coefficient the carriers' own sign, and leave the Fermi level within 0.5 eV of the gap. At 900 K it is still rising at one of those limits.", "The remaining notes are on the crystal's structure and ground state.", "The crystal's relaxation began in space group Cc with 18 atoms in the primitive cell, and ended within 0.03 Å of the higher symmetry of space group C2/c."]}, "run_times": {"this_property": ["r²SCAN+SOC single point with band energies, 6 runs (18 atoms, 36 k-points): from 1.9 min (bands at 57 k-points) to 9.3 min (bands at 218 k-points) on 16 vCPUs, summing to 37 min.", "BoltzTraP2, band interpolation and Boltzmann transport, 3 runs (18 atoms, 8 bands): from 12 s (515 irreducible k-points) to 20 s (1,017 irreducible k-points) on 4 vCPUs (AMD EPYC), summing to 49 s.", "BoltzTraP2, band interpolation and search for valleys (18 atoms, 8 bands, 151 irreducible k-points): 2 s on 4 vCPUs (Intel Xeon).", "Together these used 9.9 vCPU-hours."]}}